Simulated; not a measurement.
{"formula": "Sc5Pt4Al", "space_group": "P4/mmm", "property": "optical response and colour of a metal", "method": {"name": "r²SCAN", "program": "dft", "known_error": "In our tests on 21 metals, its reflectance near 633 nm missed the measured one by 4 percentage points in the median, but by 19 to 28 in copper, TiN and AuAl₂, and in an earlier test by 38 in VN."}, "notes": ["The spectrum is that of independent particles, without local fields or spin–orbit coupling. The free electrons' damping isn't calculated, but taken as 0.1 eV. The transitions between bands are smeared by 0.1 eV, and their lifetimes, which would smooth peaks and dips, are left out.", "A reflectance is a flat surface's at normal incidence, and the colour is that of its mirror reflection in daylight. They and ε are means over polarisations. The film is free-standing and has that mean ε, and the sunlight is AM1.5G. The sphere is far smaller than the wavelength, and a value for a range is a mean over photon energy. The dip is the lowest clear local minimum from 390 to 750 nm, and its place is only rough.", "The lowest plasmon is taken as the first energy at which ε₁ rises through zero with an ε₂ under 2, or under 5 if that zero is sharp. The strongest peak of energy loss can lie far higher. Over 8 eV ε₁ often grazes zero, so the plasmon can be many eV wide, and another zero could have counted. Its energy hasn't been tested against measurement."], "structure": {"cell": {"a": 3.302, "c": 16.553}, "sites": [["Sc", "1a", 0, 0, 0], ["Sc", "2g", 0, 0, 0.1979], ["Sc", "2g", 0, 0, 0.3928], ["Pt", "2h", 0.5, 0.5, 0.1005], ["Pt", "2h", 0.5, 0.5, 0.301], ["Al", "1d", 0.5, 0.5, 0.5]], "relaxed_in": "r²SCAN", "starting_structure": "a calculated one from the Alexandria database"}, "values": {"unscreened_plasma_energy_of_free_electrons_eV": 5.61, "least_unscreened_plasma_energy_over_polarisations_eV": 4.4, "polarisation_of_plasmon_and_onset": "across c", "lowest_plasmon_eV": 12.41, "interband_onset_eV": null, "reflectance_percent": {"450 nm": 28, "550 nm": 48, "633 nm": 58, "650 nm": 59}, "permittivity_at_633_nm": {"ε1": -5.8, "ε2": 10}, "dip_in_reflectance": {"wavelength_nm": 440, "reflectance_percent": 27}, "interband_ε2": {"0.5 eV": 55, "0.75 eV": 44, "1 eV": 20, "1.25 eV": 12, "1.5 eV": 12, "2 eV": 9.4, "3 eV": 6.2, "5 eV": 17}, "plasmonic_quality_−ε1/ε2_at_633_nm": 0.57, "colour_CIELAB": {"L*": 75, "a*": 0, "b*": 22, "C*": 22}, "sunlight_absorbed_by_an_opaque_piece_percent": 39, "daylight_through_a_10_nm_film_percent": 45, "width_of_hyperbolic_range_eV": 0.0, "absorption_of_a_small_sphere_in_water_um2_per_um3": {"400 to 700 nm": 27, "700 to 1350 nm": 6.6}, "mean_interband_ε2_from_800_to_2500_nm": 27}, "ground_state": {"method": "r²SCAN", "program": "dft", "energy_above_hull_meV_per_atom": 73, "magnetic_order": "none"}, "notes_on_the_results": {"notes": ["The free electrons' plasma energy is 5.61 eV (6.1 across c and 4.4 along c). The plasmon is given for light polarised across c, where the crystal conducts best. That polarisation's ε₁ first rises through zero at 2.66 eV, but with an ε₂ of 5.6 that is too damped to count as a plasmon. The lowest zero that is sharp, or has little loss, is the plasmon at 12.41 eV.", "Up to 8 eV, the mean ε₂ of the transitions between bands has a local peak of 18 at 4.8 eV. For light polarised across c, the ε₂ of the transitions between bands is already over 1 at 0.3 eV, the lowest energy that is looked at, so no onset is given. A clear window, in which it stays under 1 just above the plasmon, is looked for only where the plasmon lies under 5 eV.", "Between 0.5 and 5 eV, a small sphere of it in water absorbs with its most prominent peak at 2.54 eV, where its cross-section for each volume is 38 μm² per μm³ and ε is −1.5 + 6.3i for the polarisation that absorbs most. The sphere's plasmon needs ε₁ near −3.5 and a small ε₂.", "From 2.57 eV to 2.65 eV, ε₁ is negative for one polarisation and positive for another. But to count as hyperbolic it has to be larger in size than ε₂ in both, and no such range is 0.05 eV wide. Within that stretch it comes nearest at 2.61 eV, where ε is −0.61 + 5.8i across c and 0.55 + 5.7i along c."]}, "run_times": {"this_property": ["r²SCAN single point with independent-particle optics (10 atoms, 324 k-points, 162-point k-mesh for the optics, 170 bands, k·p interpolation between the k-points): 78 s on 4 vCPUs (AMD EPYC)."]}}